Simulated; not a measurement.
{"formula": "ZrCoPtZn", "space_group": "F-43m", "property": "magnetocrystalline anisotropy and orbital moments", "method": {"name": "r²SCAN with spin–orbit coupling, in the projected form, by second variation, summed by tetrahedra", "program": "dft", "known_error": "On 20 ferromagnetic metals in our tests, given their measured structures and orders, it had the measured easy direction for 16 and the anisotropy constant within a factor of two for 10, but another order can reverse its sign. r²SCAN has no unique form for spins that can tilt. On 60 random magnets with small cells, in the DFT code but with smearing, older PAW data and coarser k-meshes, the spin–orbit part in its multicollinear form, which we trust less, differed from the projected form's by a median of 21%, and had the other sign for 6. In the projected form, second variation came within 10% of self-consistent runs for 56 of the 58 of those that had both."}, "notes": ["With so heavy an element, second variation can be a third off a self-consistent result.", "The anisotropy is for 0 K, and includes the dipolar energy. We haven't tested the orbital moments against measurements.", "The remaining notes are on the crystal's structure and ground state.", "r²SCAN puts the magnetic metals Cr, Fe and Co too low in energy beside many of their compounds, so one that has been made can seem unstable, most of all where that element is among its competing phases.", "r²SCAN can give a metal moments that are too large, or that the real one lacks, and can choose the wrong order."], "structure": {"cell": {"a": 6.27}, "sites": [["Zr", "4a", 0, 0, 0], ["Co", "4c", 0.25, 0.25, 0.25], ["Pt", "4d", 0.75, 0.75, 0.75], ["Zn", "4b", 0.5, 0.5, 0.5]], "relaxed_in": "r²SCAN", "starting_structure": "a calculated one from the Open Quantum Materials Database"}, "values": {"anisotropy_constant_MJ_per_m3": -3.76, "anisotropy_energy_meV_per_magnetic_atom": -1.4, "easy_plane_at_right_angles_to": "c", "direction_is_clear_of_the_k_point_error": true, "orbital_moments_μB": {"spins along c": {"Co": 0.045, "Pt": 0.03}, "spins along a": {"Co": 0.048, "Pt": 0.01}}}, "ground_state": {"method": "r²SCAN", "program": "dft", "energy_above_hull_meV_per_atom": 58, "magnetic_order": "antiferromagnetic"}, "notes_on_the_results": {"notes": ["In the calculated order, spins are opposed in 2/3 of the Co–Co pairs at 4.43 Å and in none at 6.27 Å. The real crystal's pattern can be another.", "Spin–orbit coupling is added to the collinear state by second variation. In r²SCAN the spin moments within atomic spheres are Co ±1.63, Pt ±0.07 μB.", "The spins lie in the plane at right angles to c. Along c they cost 1.45 meV per magnetic atom more, so K = −3.76 MJ/m³, to within about 0.19 from the k-points and how they are summed. The order has less symmetry than the crystal, and this is for the domain whose spins are reversed by the shortest step along [011] and kept by that along [110].", "In meV per magnetic atom, the energy along a less that along c is made of −1.44 from spin–orbit coupling in second variation with smearing, +0.00 from removing the smearing and −0.01 from the dipolar fields between the atoms (without a sample's shape). Half the change in each element's spin–orbit energy is Zr −0.12, Co −0.14, Pt −1.12, Zn +0.04. That splits what two elements cause together equally between them, and would add up to the first part if second order were exact.", "Orbital moments are means over a site's atoms, projected on orthogonalised (Löwdin) atomic orbitals, in second variation, and positive where parallel to the atom's spin.", "The dipolar part is summed over the spin density of the run without spin–orbit coupling. It leaves out each atom's field on itself, taking an atom to be all the points that lie nearest to it.", "In its projected form, r²SCAN sees the spin density only along the direction that is being tested, so a tilt of the spins away from that direction has no exchange field.", "The finest k-mesh has 3,456 points. The directions' energies are summed on it by tetrahedra, which have no smearing but converge more slowly with the k-mesh. The density, the spin and orbital moments and the elements' shares have a Gaussian smearing of 0.1 eV. The PAW data and the cutoff, of 627 eV, are the defaults of the DFT code."]}, "run_times": {"this_property": ["r²SCAN single point (8 atoms, 432 k-points, spin-polarised): 54 s on 4 vCPUs (Intel Xeon).", "NumPy and SciPy, dipolar sum over the spin density: 6 s on 4 vCPUs (Intel Xeon).", "r²SCAN single point with force-theorem magnetic anisotropy, continued from the converged state (8 atoms, 432 k-points, 3,456-point k-mesh for the non-self-consistent bands, spin-polarised): 14 min on 4 vCPUs (Intel Xeon).", "Together these used 60 vCPU-minutes."]}}